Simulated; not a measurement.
{"material": "amorphous Sn₅₈Al₂₃In₁₉ oxide", "nominal_atomic_percent": {"Al": 8.24, "In": 6.81, "O": 64.16, "Sn": 20.79}, "how_its_cells_were_made": "The learned potential PET-MAD-S 1.6 cooled 6 melts of about 101 atoms (starting temperature 3500 to 3600 K) at 76 to 80 K/ps, with its pressure corrected to DFT's, to 45% of their starting temperature, and then to 300 K in a few ps. VASP, in r²SCAN+rVV10 without spin, then relaxed each glass's atoms and volume at 0 K. Springs kept the hot anions from pairing. So fast a quench leaves more disorder than a real glass has, and the composition may really crystallise or unmix.", "cells": 6, "density": {"method": "The volume that VASP's r²SCAN+rVV10 gave after the learned potential's quench.", "known_error": "It was 4% from the measured density (root mean square) in 45 oxide glasses and dense films.", "g_per_cm3": 6.09}, "thermal_conductivity": {"method": "Calculated by the harmonic theory of Allen and Feldman, in r²SCAN+rVV10 without spin, by our plane-wave PAW DFT code. That relaxed each cell's atoms again at its volume, to 0.003 eV/Å, and found its force constants by perturbation theory, at 500 eV and Γ. They were interpolated to 4×4×4 wavevectors, with the long-ranged forces of the Born charges. A mode's diffusivity sums its couplings to the others by the heat flux, and we gave that sum's delta function a Gaussian's standard deviation of 1.1 to 1.2 meV, which is four spacings of the lower half of the modes. The modes have Bose–Einstein statistics, and the structure is frozen at every temperature. Anharmonicity, the long free paths of sound waves, any electrons' heat and a film's interfaces are left out.", "known_error": "It usually reads low, and it failed its check on films. For about 55 bulk oxide glasses at room temperature, it gave a median 0.8 of the measured value, and 0.65 to 1.1 for eight in ten. About a quarter of those were measured as diffusivities, which we multiplied by our own heat capacities. For 19 oxide and nitride films the median was 0.8 too, but that range was 0.5 to 1.6, and it predicted the changes between one laboratory's films no better than assuming none. In–Zn and In–Ga–Zn oxides read 0.45 to 0.75, and no oxide of Hf or Zr could be checked. Other temperatures are nearly unchecked, and the cold values can be much lower still, as Si₃N₄'s was at 100 K.", "numerical_tests": "In tests on three to fourteen oxide cells each, other k-points, a higher cutoff or HSE06 moved the value at 300 K by under 2%. Twice the atoms moved Al₂O₃'s by 2%, and SiO₂'s by −1 ± 8%. VASP's force constants, with our own sum, agreed within 3% in two cells.", "at_300_k_w_per_m_k": 0.835, "its_standard_error_over_the_cells": 0.02, "by_cell_at_300_k_w_per_m_k": {"1": 0.847, "2": 0.834, "3": 0.851, "4": 0.883, "5": 0.841, "6": 0.755}, "thermal_diffusivity_at_300_k_mm2_per_s": 0.336, "by_temperature_w_per_m_k": {"100 K": 0.424, "150 K": 0.581, "200 K": 0.695, "250 K": 0.777, "300 K": 0.835, "400 K": 0.908, "500 K": 0.948, "600 K": 0.973}}, "minimum_thermal_conductivity": {"method": "Cahill and Pohl's formula, for comparison, with the speeds of sound from Voigt's averages of VASP's r²SCAN+rVV10 elastic constants. For those a learned potential proposed how the ions follow a strain.", "known_error": "For about 75 oxides and nitrides, the value at 300 K was a median 1.0 times the measured one, and 0.7 to 1.6 for eight in ten. Such cells' Young's moduli average about a fifth under the measured ones, so the speeds are probably a tenth low.", "longitudinal_and_transverse_speeds_km_per_s": [5.66, 2.94], "at_300_k_w_per_m_k": 1.0, "at_high_temperature_w_per_m_k": 1.2}, "thermodynamics": {"method": "Our harmonic sums over the same r²SCAN+rVV10 modes of our DFT code, at constant volume.", "known_error": "They weren't checked against measurements. They leave out anharmonicity, expansion, the glass transition and the configurational entropy.", "heat_capacity_j_per_g_k": {"100 K": 0.16, "150 K": 0.246, "200 K": 0.315, "250 K": 0.368, "300 K": 0.408, "400 K": 0.459, "500 K": 0.489, "600 K": 0.507}, "vibrational_entropy_at_300_k_j_per_k_and_mole_of_atoms": 18.6, "zero_point_energy_mev_per_atom": 72.1}, "vibrations": {"method": "Our sums over the same harmonic r²SCAN+rVV10 modes and Allen–Feldman diffusivities of our DFT code, with the cells pooled. A participation ratio is 1 where all atoms share a mode's energy equally.", "known_error": "They weren't checked against measurements. In four cells of various glasses, VASP's wavenumbers agreed within about 5 cm⁻¹ (root mean square). So small a cell describes the lowest band poorly, and overstates a localised mode's participation ratio.", "columns": ["per cent of the modes", "their mean diffusivity in mm²/s", "per cent of the conductivity at 300 K", "their mean participation ratio at Γ", "per cent of the infrared intensity at Γ, by the Born charges of every cell"], "by_wavenumber_per_cm": {"0 to 50": [1.1, 1.176, 5.2, 0.12, 0.2], "50 to 100": [6.4, 0.555, 14.2, 0.23, 0.9], "100 to 150": [9.1, 0.441, 15.7, 0.27, 1.6], "150 to 200": [8.8, 0.399, 13.4, 0.35, 3.8], "200 to 250": [8.5, 0.335, 10.5, 0.39, 5.6], "250 to 300": [7.6, 0.281, 7.5, 0.4, 7.4], "300 to 350": [6.8, 0.26, 5.9, 0.37, 7.7], "350 to 400": [6.5, 0.24, 4.9, 0.33, 7.5], "400 to 450": [6.6, 0.249, 4.7, 0.32, 9.7], "450 to 500": [6.2, 0.28, 4.7, 0.3, 9.6], "500 to 550": [6.1, 0.258, 3.9, 0.29, 11.1], "550 to 600": [5.8, 0.252, 3.2, 0.27, 8.8], "600 to 650": [5.0, 0.24, 2.4, 0.24, 8.0], "650 to 700": [4.6, 0.207, 1.7, 0.19, 5.2], "700 to 750": [4.5, 0.158, 1.1, 0.16, 4.7], "750 to 800": [3.1, 0.132, 0.6, 0.1, 3.4], "800 to 850": [2.0, 0.097, 0.2, 0.07, 2.4], "850 to 900": [0.6, 0.056, 0.0, 0.04, 1.0], "900 to 950": [0.5, 0.032, 0.0, 0.03, 0.9], "950 to 1000": [0.1, 0.018, 0.0, 0.03, 0.2]}}, "dielectric_response": {"method": "Perturbation theory in r²SCAN+rVV10 by our DFT code, on a shifted 2×2×2 mesh, with the ions' part from the harmonic modes at Γ. One soft mode can dominate that part in a cell, so these are medians over every cell.", "known_error": "These weren't themselves checked against measurements. In 356 oxide cells both constants were a median 2% above those of a method in VASP, whose static constant erred by about 25% against measured oxides. That one was 1.6 to 1.8 times too high for five of nine films with much La or Zr, and only 0.4 to 0.6 of the four highest measured constants, those of Nb₂O₅, SrTa₂O₆, LaLuO₃ and a bismuth borate.", "electronic_dielectric_constant": 4.06, "static_dielectric_constant": 14.5, "mean_born_charges_e": {"Al": 2.96, "In": 3.35, "O": -2.06, "Sn": 4.09}}, "run_times": ["r²SCAN+rVV10 relaxation, perturbation theory with a field and Allen–Feldman sums in our DFT code, 6 runs (98 to 103 atoms): 525 to 746 s each on 16 vCPUs (AMD EPYC)."]}